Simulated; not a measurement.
{"film": "phosphosilicate glass with one P to eight Si", "guest": "Pd", "charge": "0", "method": "Plane-wave PAW DFT in our DFT code, at Γ, in fixed periodic cells with one added atom of the guest. Many starts were proposed by a learned potential, and r²SCAN found every structure here, with a cutoff of 330 eV, coarse grids and a held total spin. Energies are single points at those structures, with a free spin and the program's search for lower electronic states, in r²SCAN, r²SCAN+rVV10 and PBEsol at 570 eV, and in HSE06 and DD-PBE0 at 510 eV. (The cutoffs are smooth, and the program's warnings quote their upper ends, 10% higher.) Another method may prefer another site, spin or path than r²SCAN's. DD-PBE0 is PBE0 with 1/ε∞ of exact exchange, here 0.46. A full shell with a wide gap was tested for a magnetic state only in r²SCAN. There is no spin–orbit coupling, and no thermal or zero-point term. A cell's highest filled and lowest empty Kohn–Sham levels are given where they lie at the guest, shifted for its images, which can put them outside the gap.", "cells": "The film is modelled by 5 periodic cells, with no surface, which were chosen from 12 for a low energy and a wide gap. Each was built from chosen groups, with no dangling bond, by Wooten, Winer and Weaire's bond switching on our own rough springs, at a chosen 2.2 g/cm³, so its chemistry is assumed, and a deposited film has more defects. The learned potential PET-MAD-S 1.6 then relaxed each, with or without a brief anneal, and kept whichever of 50 or more local disturbances lowered it, and r²SCAN+rVV10 relaxed it to zero stress. This record uses 3 of them.", "check_against_measurements": "This film and charge haven't been checked. In the method's main check, which it missed, singly charged ions' barriers in SiO₂ and As₂Se₃ were about a quarter too low. Six looser comparisons were from 56% too low to 31% too high, and four disputed or doubtful measurements were missed by factors of 2 to 9.", "known_errors": "Cells' barriers scatter by a median 21% of their mean. A missed chain leaves a barrier too high, and a missed site too low. Searched twice as hard from another seed, 11 barriers under 2.8 eV moved by a mean of 7% (37% at worst). Higher ones are usually too high: 11 moved by a mean of 12% (39% at worst), mostly downwards. The RPA, at r²SCAN's structures, differed from 113 full shells' barriers by a mean of 4%, and VASP's r²SCAN from 14 barriers by 1%. In cells four times as large, 9 barriers at charge +1 moved by a mean of 1.4%, and 3 other saddles weren't found again. Real films have rarer and deeper traps, and other defects, than a few small cells do.", "film_alone": {"atoms_in_a_cell": {"Si": 32, "P": 4, "O": 74}, "density_g_per_cm3": 2.31, "r²SCAN_permittivity_at_Γ_as_a_median_of_three_cells": {"static": 4.0, "optical": 2.19}, "gap_at_Γ_eV": {"r²SCAN": 6.0, "r²SCAN+rVV10": 5.88, "PBEsol": 5.3, "HSE06": 7.1, "DD-PBE0": 10.04}}, "definitions": "A cell's barrier is the highest top on the lowest chain of hops found that takes the guest from its lowest site to a site at least 10 Å away, and counts from the lowest site. The search, in r²SCAN, pulled the guest from the low sites in many directions, ran elastic bands between some of them, converged the saddles that mattered, and relaxed to both sides of each. The other methods were run only at the first site and r²SCAN's one or two highest tops, so they can miss their own highest. It's that atom's own barrier, with no field and no other defect. The charge is the whole cell's, and the barrier has no correction for its images. The film's strain energy is that of its atoms as they stand, with the guest taken away, over the untouched film. Its lasting change compares the last site with the first, each emptied and relaxed. Two of the film's atoms count as bonded up to 0.33 Å over their covalent radii's sum, unless both are Si, Ge, B or P and they share two or more N, O or C neighbours. A bond is listed as broken or made only if their distance also changes by over 0.5 Å, and a metal's contacts with metals, Si or Ge aren't listed.", "this_charge's_mean_energy_over_the_stablest_at_mid-gap_eV": {"r²SCAN": 0.0, "HSE06": 0.37}, "mean_barrier_eV": {"r²SCAN": 0.97, "r²SCAN+rVV10": 0.98, "PBEsol": 1.19, "HSE06": 0.86, "DD-PBE0": 0.8}, "methods_spread_percent_of_r²SCAN's": 40, "methods_agree_on_the_cells'_order": false, "rates": {"about": "log₁₀ of the rate a second of such a move, from each method's mean barrier, with an assumed prefactor of 10¹³ a second, no field, and the film and the charge unchanged. An error of 0.2 eV is 1.5 powers of ten at 400 °C.", "100 °C": {"r²SCAN": -0.1, "r²SCAN+rVV10": -0.2, "PBEsol": -3.1, "HSE06": 1.4, "DD-PBE0": 2.2, "r²SCAN's_slowest_and_fastest_cells": [-2.2, 3.3]}, "400 °C": {"r²SCAN": 5.7, "r²SCAN+rVV10": 5.7, "PBEsol": 4.1, "HSE06": 6.6, "DD-PBE0": 7.0, "r²SCAN's_slowest_and_fastest_cells": [4.6, 7.6]}}, "by_cell": {"cell 1": {"search": "159 pulls and 25 bands met 69 sites and 14 converged saddles, in 6,063 force calls, of which the last 3,903 gained little or nothing.", "barrier_eV": {"r²SCAN": 1.06, "r²SCAN+rVV10": 1.08, "PBEsol": 1.29, "HSE06": 1.01, "DD-PBE0": 0.98}, "r²SCAN": {"lowest_site": {"film's_bonds_changed": {"broken": {"P–O": 1}}, "neighbours_Å": "O 1.98, O 2.11, P 2.16", "guest's_Bader_charge_e": 0.43, "cell's_moment_μB": 0, "highest_filled_level": {"over_the_film's_valence_edge_eV": 1.0, "share_on_the_guest": 0.68}, "lowest_empty_level": {"over_the_film's_valence_edge_eV": 3.84, "share_on_the_guest": 0.45}, "film's_strain_energy_eV": 4.84, "atoms_within_3.6_Å_of_the_guest_xyz": "O -1.13 1.12 -1.17; O 1.23 -1.15 1.28; P 1.52 -0.37 -1.49; O 2.84 -0.34 -0.49; P 2.63 -0.68 1.03; O 1.36 -1.91 -1.82; P -1.90 0.76 -2.44; O 1.79 0.49 -2.64; O -1.22 -2.68 -1.55; O -1.27 3.02 1.04; O -2.64 -0.60 -2.20; Si 0.31 -3.15 -1.51; O 2.94 0.61 1.84"}, "highest_top": {"distance_from_the_lowest_site_Å": 2.1, "film's_bonds_changed_since_then": {"made": {"P–O": 1}}, "neighbours_Å": "P 2.21, O 2.21, O 2.42, O 2.47", "guest's_Bader_charge_e": 0.29, "cell's_moment_μB": 0, "highest_filled_level": {"over_the_film's_valence_edge_eV": 2.0, "share_on_the_guest": 0.81}, "lowest_empty_level": {"over_the_film's_valence_edge_eV": 4.71, "share_on_the_guest": 0.35}, "film's_strain_energy_eV": 2.15, "atoms_within_3.6_Å_of_the_guest_xyz": "P 0.50 -1.95 -0.91; O -1.32 -1.69 -0.53; O 2.06 1.27 -0.02; O -0.17 2.36 0.71; O 1.73 -2.00 0.25; O 0.96 -1.55 -2.24; Si 1.36 2.73 0.29; P -2.48 -1.11 -1.42; O -3.00 0.18 -0.98; O -2.28 1.36 1.78; O 1.70 -1.04 2.56; Si -1.78 2.63 0.92; P 1.53 -2.39 1.77"}, "hops": [{"top_eV": 0.78, "neighbours_at_the_top_Å": "O 2.01, P 2.15", "next_site_eV": 0.52, "neighbours_there_Å": "O 2.00, P 2.17, O 2.30, O 2.46", "guest_moves_Å": 2.2, "film's_largest_move_Å": 1.0}, {"top_eV": 1.06, "neighbours_at_the_top_Å": "P 2.21, O 2.21, O 2.42, O 2.47", "next_site_eV": 0.49, "neighbours_there_Å": "O 2.28, O 2.44", "guest_moves_Å": 2.5, "film's_largest_move_Å": 1.0, "lesser_sites_passed": 1}, {"top_eV": 0.6, "neighbours_at_the_top_Å": "O 2.20, Si 2.72", "next_site_eV": 0.49, "neighbours_there_Å": "O 2.17, O 2.25", "guest_moves_Å": 1.3, "film's_largest_move_Å": 0.6, "lesser_sites_passed": 1}, {"top_eV": 1.01, "neighbours_at_the_top_Å": "Si 2.84", "next_site_eV": 0.78, "neighbours_there_Å": "O 2.32, O 2.33", "guest_moves_Å": 6.8, "film's_largest_move_Å": 0.5, "lesser_sites_passed": 6}, {"top_eV": 0.93, "neighbours_at_the_top_Å": "O 2.30, O 2.46", "next_site_eV": 0.73, "neighbours_there_Å": "O 2.15, O 2.18", "guest_moves_Å": 1.6, "film's_largest_move_Å": 0.3}], "film's_bonds_changed_at_the_end": {"made": {"P–O": 1}}, "lasting_change_in_the_film_eV": 0.0}}, "cell 2": {"search": "232 pulls and 14 bands met 70 sites and 27 converged saddles, in 6,614 force calls, of which the last 3,681 gained little or nothing.", "barrier_eV": {"r²SCAN": 0.72, "r²SCAN+rVV10": 0.73, "PBEsol": 0.93, "HSE06": 0.61, "DD-PBE0": 0.54}, "r²SCAN": {"lowest_site": {"film's_bonds_changed": "none", "neighbours_Å": "O 2.09, O 2.10, Si 2.31", "guest's_Bader_charge_e": -0.02, "cell's_moment_μB": 0, "highest_filled_level": {"over_the_film's_valence_edge_eV": 2.33, "share_on_the_guest": 0.82}, "lowest_empty_level": {"over_the_film's_valence_edge_eV": 5.47, "share_on_the_guest": 0.32}, "film's_strain_energy_eV": 1.8, "atoms_within_3.6_Å_of_the_guest_xyz": "O 0.58 -0.34 1.98; O -0.18 0.32 -2.07; Si 0.47 -1.32 -1.83; Si 0.58 1.74 -2.27; O 1.92 1.77 -1.34; O 0.98 -2.64 -0.92; P 0.45 -1.64 2.67; O 0.66 -2.88 1.76; O 3.43 -0.32 -0.49; O -0.67 -2.06 -2.73; O 1.77 -1.08 -2.81"}, "highest_top": {"distance_from_the_lowest_site_Å": 6.6, "film's_bonds_changed_since_then": "none", "neighbours_Å": "O 2.27, O 2.41, O 2.42", "guest's_Bader_charge_e": 0.04, "cell's_moment_μB": 0, "highest_filled_level": {"over_the_film's_valence_edge_eV": 3.95, "share_on_the_guest": 0.88}, "film's_strain_energy_eV": 0.09, "atoms_within_3.6_Å_of_the_guest_xyz": "O 0.06 2.03 -1.01; O 1.79 -1.58 0.38; O -1.52 -0.90 1.65; O -1.84 1.70 1.66; Si -2.60 0.29 1.55; O 0.03 0.25 -3.11; Si -0.10 1.80 -2.61; Si 1.47 -2.27 1.82; Si 0.26 3.31 0.01; O 0.41 2.90 1.58; O 0.03 -3.00 1.79; Si 2.72 -2.03 -0.87; Si -1.44 -2.45 2.07; O 1.49 -1.20 3.01; O -3.59 0.04 0.27"}, "hops": [{"top_eV": 0.39, "neighbours_at_the_top_Å": "O 2.30, O 2.31, Si 2.53", "next_site_eV": 0.11, "neighbours_there_Å": "O 2.17, O 2.18", "guest_moves_Å": 2.3, "film's_largest_move_Å": 0.7, "lesser_sites_passed": 2}, {"top_eV": 0.64, "neighbours_at_the_top_Å": "O 2.14, Si 2.40, O 2.46", "next_site_eV": 0.43, "neighbours_there_Å": "O 2.12, O 2.13", "guest_moves_Å": 3.9, "film's_largest_move_Å": 0.4, "lesser_sites_passed": 2}, {"top_eV": 0.72, "neighbours_at_the_top_Å": "O 2.27, O 2.41, O 2.42", "next_site_eV": 0.55, "neighbours_there_Å": "O 2.22, Si 2.37, O 2.38", "guest_moves_Å": 2.9, "film's_largest_move_Å": 0.3, "lesser_sites_passed": 1}, {"top_eV": 0.69, "neighbours_at_the_top_Å": "O 2.29, O 2.61, Si 2.83", "next_site_eV": 0.55, "neighbours_there_Å": "O 2.21, O 2.27", "guest_moves_Å": 1.6, "film's_largest_move_Å": 0.2, "lesser_sites_passed": 1}, {"top_eV": 0.7, "neighbours_at_the_top_Å": "O 2.11, O 2.38", "next_site_eV": 0.28, "neighbours_there_Å": "O 2.10, Si 2.29, O 2.33", "guest_moves_Å": 1.1, "film's_largest_move_Å": 0.6}, {"top_eV": 0.67, "neighbours_at_the_top_Å": "O 2.22, O 2.36, Si 2.42, O 2.63", "next_site_eV": 0.53, "neighbours_there_Å": "O 2.07, O 2.10, Si 2.42", "guest_moves_Å": 2.9, "film's_largest_move_Å": 0.6}], "film's_bonds_changed_at_the_end": "none", "lasting_change_in_the_film_eV": 0.0}}, "cell 3": {"search": "218 pulls and 10 bands met 77 sites and 31 converged saddles, in 7,409 force calls, of which the last 3,996 gained little or nothing.", "barrier_eV": {"r²SCAN": 1.12, "r²SCAN+rVV10": 1.14, "PBEsol": 1.34, "HSE06": 0.96, "DD-PBE0": 0.87}, "r²SCAN": {"lowest_site": {"film's_bonds_changed": {"broken": {"Si–O": 1}}, "neighbours_Å": "O 1.99, O 2.06, Si 2.20", "guest's_Bader_charge_e": 0.01, "cell's_moment_μB": 0, "highest_filled_level": {"over_the_film's_valence_edge_eV": 1.81, "share_on_the_guest": 0.78}, "lowest_empty_level": {"over_the_film's_valence_edge_eV": 5.11, "share_on_the_guest": 0.42}, "film's_strain_energy_eV": 4.32, "atoms_within_3.6_Å_of_the_guest_xyz": "O 1.06 1.69 0.09; O -1.09 -1.72 -0.28; Si 0.78 -0.60 -1.97; O -1.13 1.11 2.17; P 2.55 1.66 0.34; O 3.07 0.20 -0.08; O 1.62 -1.97 -1.72; O -2.24 0.86 -1.98; O -0.50 -0.95 -2.94; O -2.05 2.49 0.05; O 1.66 0.43 -2.85; Si -2.40 1.90 1.51; P -1.64 -3.08 -0.41"}, "highest_top": {"distance_from_the_lowest_site_Å": 10.7, "film's_bonds_changed_since_then": {"made": {"Si–O": 1}}, "neighbours_Å": "O 2.39, O 2.62", "guest's_Bader_charge_e": 0.06, "cell's_moment_μB": 0, "highest_filled_level": {"over_the_film's_valence_edge_eV": 3.89, "share_on_the_guest": 0.91}, "film's_strain_energy_eV": 0.07, "atoms_within_3.6_Å_of_the_guest_xyz": "O -2.20 0.50 -0.78; O -1.01 -1.71 1.71; O 0.58 0.10 2.82; Si -0.90 -0.58 2.86; O -1.21 2.83 0.19; O 0.74 -2.46 -1.83; Si -2.46 2.12 -0.56; Si -2.51 -0.43 -2.11; O -1.73 -1.83 -2.25; O 2.08 -2.75 0.21; Si -1.98 -2.75 0.96; O -2.19 0.41 2.77; Si -0.79 -3.03 -1.74"}, "hops": [{"top_eV": 0.84, "top_is": "the highest point of a pull or a band, as no saddle converged", "neighbours_at_the_top_Å": "O 2.07, O 2.30, Si 2.40, O 2.58", "next_site_eV": 0.6, "neighbours_there_Å": "O 2.09, O 2.14", "guest_moves_Å": 1.6, "film's_largest_move_Å": 1.4}, {"top_eV": 0.85, "neighbours_at_the_top_Å": "O 2.13, O 2.50, O 2.62", "next_site_eV": 0.56, "neighbours_there_Å": "O 2.15, O 2.19", "guest_moves_Å": 1.4, "film's_largest_move_Å": 0.5}, {"top_eV": 0.83, "neighbours_at_the_top_Å": "O 2.23, O 2.56", "next_site_eV": 0.27, "neighbours_there_Å": "O 2.21, O 2.25, Si 2.25", "guest_moves_Å": 2.0, "film's_largest_move_Å": 0.6}, {"top_eV": 0.91, "neighbours_at_the_top_Å": "O 2.35, Si 2.38, O 2.45, O 2.46", "next_site_eV": 0.59, "neighbours_there_Å": "O 2.15, O 2.18", "guest_moves_Å": 2.7, "film's_largest_move_Å": 0.8}, {"top_eV": 1.0, "neighbours_at_the_top_Å": "O 2.18, O 2.35, Si 2.42", "next_site_eV": 0.3, "neighbours_there_Å": "O 2.09, O 2.16, Si 2.29", "guest_moves_Å": 4.8, "film's_largest_move_Å": 0.6, "lesser_sites_passed": 3}, {"top_eV": 1.12, "neighbours_at_the_top_Å": "O 2.39, O 2.62", "next_site_eV": 0.86, "neighbours_there_Å": "O 2.21, O 2.32, Si 2.39", "guest_moves_Å": 4.6, "film's_largest_move_Å": 0.6, "lesser_sites_passed": 2}], "film's_bonds_changed_at_the_end": {"made": {"Si–O": 1}}, "lasting_change_in_the_film_eV": 0.0}}}, "doubts": ["Some of these results are doubtful; see the notes after them."], "notes_on_the_results": {"doubts": ["In the single step over the highest top in cell 1, one of the film's atoms moves 1.1 Å, and the guest only 0.2 Å. That may be what frees the guest, or a lower chain may avoid it."]}, "run_times": ["further relaxations at one charge, in r²SCAN at the searches' cutoff, in our DFT code, 3 runs (111 atoms): 83 to 95 s each on one H100.", "a stretch of the search for hops, in r²SCAN at the searches' cutoff, in our DFT code, 3 runs (111 atoms): 821 to 879 s each on one H100.", "single points in r²SCAN, with the search for lower states, in our DFT code, 9 runs (110 to 111 atoms): 131 to 832 s each on 8 vCPUs (AMD EPYC 9755).", "single points in r²SCAN, then r²SCAN+rVV10, then PBEsol, with the search for lower states, in our DFT code, 9 runs (111 atoms): 177 to 340 s each on 8 vCPUs (AMD EPYC 9755).", "single points in HSE06, then DD-PBE0, with the search for lower states, in our DFT code, 6 runs (111 atoms): 778 to 1,202 s each on 16 vCPUs (AMD EPYC 9755, Intel Xeon 6975P-C, Intel Xeon Platinum 8488C).", "relaxations of the film with the guest taken out, in r²SCAN at the searches' cutoff, in our DFT code, 3 runs (110 atoms): 163 to 312 s each on 4 vCPUs (AMD EPYC 9755).", "bands that could complete a lower chain, in r²SCAN at the searches' cutoff, in our DFT code (111 atoms): 82 s on one H100.", "single points in HSE06, then DD-PBE0, with the search for lower states, in our DFT code, 3 runs (111 atoms): 32 to 55 s each on one H100."]}